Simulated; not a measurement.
{"formula": "V2Cr2Al", "space_group": "R-3m", "property": "altermagnetism and spin splitting", "method": {"name": "r²SCAN", "program": "dft", "known_error": "Its classing of a given order agreed with a second analysis for all 137 antiferromagnets in our tests, so it is as sure as the calculated order and structure."}, "notes": ["In the calculated order, spins are opposed in all of the Cr–Cr pairs at 2.40 Å and in all of the Cr–V pairs at 2.53 Å. The real crystal's pattern can be another.", "The remaining notes are on the crystal's structure and ground state.", "r²SCAN puts the magnetic metals Cr, Fe and Co too low in energy beside many of their compounds, so one that has been made can seem unstable, most of all where that element is among its competing phases.", "r²SCAN can give a metal moments that are too large, or that the real one lacks, and can choose the wrong order."], "structure": {"cell": {"a": 4.239, "c": 13}, "sites": [["V", "6c", 0, 0, 0.2092], ["Cr", "6c", 0, 0, 0.4076], ["Al", "3a", 0, 0, 0]], "relaxed_in": "r²SCAN", "starting_structure": "a calculated one from the Alexandria database"}, "values": {"is_altermagnet": false, "largest_spin_moment_within_a_sphere_μB": 2.05}, "ground_state": {"method": "r²SCAN", "program": "dft", "energy_above_hull_meV_per_atom": 82, "magnetic_order": "antiferromagnetic"}, "notes_on_the_results": {"notes": ["It isn't an altermagnet, since a translation takes one spin's atoms to the other's, which makes the two spins' bands the same at every k-point. None of the orders that were searched is one."]}}